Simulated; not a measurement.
{"formula": "CaTi2O4", "space_group": "I4_1/a", "property": "refractive index and optical absorption", "method": {"name": "r²SCAN+U by independent particles, moved to HSE06's gap, without excitons, local fields, phonons or spin–orbit coupling", "program": "dft", "known_error": "We have no test on magnets, and in our tests on 54 other crystals with direct gaps over 1.2 eV, it missed the refractive index measured below the gap by 3% on average."}, "notes": ["In a magnet one shift for all transitions is crude, and those within an ion's own shell, which colour many such crystals, are missing.", "HSE06 can hold up moments and open a false gap in a compound that is really a metal, as many with one d electron or a mixed valence are.", "The onsets share the error of HSE06's gap. In our tests on seven magnetic oxides of Ti or V, HSE06's gap was 0.9 to 2.2 eV wider than the measured one.", "The remaining notes are on the crystal's structure and ground state.", "r²SCAN+U can choose the wrong magnetic order, or give one to a crystal that really has none.", "A U can give moments to a compound with one d electron that really has none, as it does the metal SrVO₃, and VO₂, whose ions really pair.", "With a U, an order of the d orbitals can distort a crystal far more than it really does."], "structure": {"origin_choice": 2, "cell": {"a": 6.241, "c": 9.089}, "sites": [["Ca", "4a", 0, 0.25, 0.125], ["Ti", "8d", 0, 0, 0.5], ["O", "16f", 0.0133, 0.0343, 0.7319]], "relaxed_in": "r²SCAN+U (U = 1.4 eV on Ti)", "starting_structure": "a calculated one from the Open Quantum Materials Database"}, "values": {"refractive_index_at_long_wavelengths": 2.04, "electronic_permittivity": 4.18, "refractive_index_at_589_nm": 2.17, "birefringence_at_long_wavelengths": 0.024, "birefringence_at_589_nm": 0.001, "abbe_number": null, "onset_of_direct_absorption_at_1_per_μm_eV": 2.45, "onset_above_band_gap_eV": 0.18, "onset_of_direct_absorption_at_10_per_μm_eV": 2.91, "direct_absorption_at_589_nm_per_μm": 0, "efficiency_of_an_ideal_solar_cell_0.5_μm_thick_by_direct_absorption_percent": 12.5}, "ground_state": {"method": "r²SCAN+U", "program": "dft", "energy_above_hull_meV_per_atom": 72, "magnetic_order": "antiferromagnetic"}, "notes_on_the_results": {"notes": ["Every transition is moved up by 0.80 eV, which makes the least direct gap 2.34 eV, as in HSE06. The band gap in HSE06 is 2.28 eV, and without phonons nothing is absorbed between the two.", "The transition across r²SCAN+U's least direct gap is forbidden or nearly so: its Kane energy 2|p|²/m is under 0.01 eV. No transition at that point up to 3.0 eV higher has a mean Kane energy of 1 eV.", "The polarisations' onsets lie close together: their spread, from where one reaches 1 per μm to where all do, is 0.02 eV.", "Up to 9 eV, the mean ε₂, smoothed, has 5 peaks, of which the lowest in energy and the most prominent are 1.8 at 3.0 eV, 1.1 at 3.6 eV, 2.8 at 6.1 eV and 5.9 at 7.7 eV.", "The mean index rises by 0.2528 from 656 to 486 nm, for an Abbe number of 4.6, which doesn't count, since the crystal absorbs at or near those wavelengths.", "Sunlight (AM1.5G) offers 9.3 mA/cm² above the band gap of 2.28 eV, of which a film 500 nm thick on a mirror, with no reflection at its front, absorbs 6.9 by direct transitions. With only the radiative loss of a perfect absorber with that gap, a film's efficiency would be 12.5%.", "The remaining notes are on the crystal's structure and ground state.", "The crystal's relaxation began in space group Fd-3m with 14 atoms in the primitive cell, and didn't keep that symmetry.", "The crystal lies 72 meV per atom above another structure of this formula, a measured one (COD 1008153) in space group Cmcm."]}, "run_times": {"this_property": ["HSE06 single point with band energies (28 atoms, 32 k-points, bands at 1 k-point, spin-polarised): 1.9 min on 16 vCPUs (AMD EPYC).", "r²SCAN+U single point with independent-particle optics, 2 runs (28 atoms, 100 k-points, spin-polarised): 49 s (1 k-point for the optics, 99 empty bands) and 18 min (139 empty bands) on 16 vCPUs (AMD EPYC).", "Together these used 5.4 vCPU-hours."]}}